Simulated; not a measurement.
{"formula": "ScPdBi", "space_group": "F-43m", "property": "elastic stiffness", "method": {"name": "r²SCAN, from the stresses under strains of about 1% with the atoms relaxed, at 0 K", "program": "dft", "known_error": "In our tests of r²SCAN on semiconductors and insulators without moments, the bulk modulus was typically 6% from the measured one (167 crystals), and the shear modulus 4%, mostly too high (57)."}, "notes": ["The constants are the independent ones, in Voigt's notation.", "The first three moduli are a polycrystal's, as Hill's means of Reuss's and Voigt's bounds, and they give the sound speeds and the Debye temperature. The hydrostatic bulk modulus is a single crystal's, in the limit of zero pressure. The minimum conductivity is Cahill's estimate of what vibrations alone would carry in the same solid fully disordered, at high temperature, and isn't the crystal's.", "An elastically stable crystal can still have unstable vibrations.", "The values leave out spin–orbit coupling.", "The remaining notes are on the crystal's structure and ground state.", "The ground state's two gaps alone don't show whether spin–orbit coupling has inverted the bands.", "Without spin–orbit coupling, the gap in r²SCAN of a compound of Pb, Bi or Po can be far wider than the real one, as it is in PbTe and Bi₂Te₃."], "structure": {"cell": {"a": 6.469}, "sites": [["Sc", "4a", 0, 0, 0], ["Pd", "4c", 0.25, 0.25, 0.25], ["Bi", "4b", 0.5, 0.5, 0.5]], "relaxed_in": "r²SCAN", "starting_structure": "a calculated one from the Materials Project"}, "values": {"bulk_modulus_GPa": 96.5, "shear_modulus_GPa": 41.3, "young_modulus_GPa": 108, "poisson_ratio": 0.31, "elastically_stable": true, "elastic_constants_GPa": {"C11": 141, "C12": 74.3, "C44": 47.7}, "density_g_per_cm3": 8.84, "hydrostatic_bulk_modulus_GPa": 96.5, "bulk_modulus_bounds_GPa": [96.5, 96.5], "shear_modulus_bounds_GPa": [40.7, 41.9], "universal_anisotropy_index": 0.16, "bulk_over_shear_modulus": 2.34, "young_moduli_along_x_y_z_GPa": [89.6, 89.6, 89.6], "linear_compressibilities_along_x_y_z_per_TPa": [3.45, 3.45, 3.45], "longitudinal_sound_speed_km_per_s": 4.14, "transverse_sound_speed_km_per_s": 2.16, "mean_sound_speed_km_per_s": 2.42, "debye_temperature_K": 255, "minimum_lattice_thermal_conductivity_W_per_m_K": 0.59}, "ground_state": {"method": "r²SCAN", "program": "dft", "energy_above_hull_meV_per_atom": 0, "magnetic_order": "none"}, "run_times": {"this_property": ["r²SCAN relaxation in a fixed cell for the elastic constants, 2 runs (3 atoms, 16×16×16 k-mesh, 4 steps): 2.1 to 2.6 min each on 4 vCPUs."]}}